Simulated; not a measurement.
{"formula": "La3NiAl5", "space_group": "P-62m", "property": "relaxed structure and formation energy", "method": {"name": "r²SCAN", "program": "dft", "known_error": "On alloys and other crystals with few anions or none in our tests, it missed measured formation enthalpies by 0.05 eV per atom and volumes by 1.5% on average. Its competing phases and elements may have used any of our builds. Put on one zero, their energies agreed within 0.13 meV per atom in nine of ten, but about one magnetic run in fifty ended in another state."}, "notes": ["A learned potential took the relaxation's first steps, and DFT finished it. No distortion of lower symmetry was looked for, except any that an order of spins or orbitals brings, so the crystal may be unstable against one.", "The hull is built from a list of measured and predicted phases of these elements, in the same method. Most of those were relaxed by a learned potential and then loosely by DFT, which in a few left the potential's cell as it was.", "In our tests the cohesive energies of 22 transition metals missed by 0.4 eV per atom on average, and a compound carries its elements' errors in proportion.", "The states at the Fermi level are averaged over about 0.1 eV.", "A label such as Al1 counts that element's sites, in the structure's order.", "The formation energy is relative to double hcp La, ferromagnetic fcc Ni and fcc Al.", "Our list of phases has no other structure of this formula, so none was compared."], "values": {"formation_energy_eV_per_atom": -0.46, "energy_above_hull_meV_per_atom": 95, "cohesive_energy_eV_per_atom": 4.28, "band_gap_eV": 0.0, "states_at_fermi_level_per_eV_per_atom": 0.54, "unenhanced_sommerfeld_coefficient_mJ_per_K2_per_mol_of_atoms": 1.27, "density_g_per_cm3": 4.91, "volume_Å3_per_atom": 22.93, "magnetic_order": "none", "dimensions_of_bonding": 3, "is_polar": false, "nearest_neighbours_Å": {"Ni–Al": 2.79, "Al–Al": 2.81, "La–Ni": 2.88}, "neighbours": {"La": "1 Ni at 2.88 Å, 10 Al (4 at 3.17, 4 at 3.38 and 2 at 3.56 Å) and 4 La at 3.84 Å", "Ni": "6 Al at 2.79 Å and 3 La at 2.88 Å", "Al1": "3 Al at 2.89 Å and 6 La at 3.17 Å", "Al2": "2 Ni at 2.79 Å, 4 Al (2 at 2.81 and 2 at 2.89 Å) and 6 La (4 at 3.38 and 2 at 3.56 Å)"}, "lowest_mixture_of_other_formulas": [{"formula": "LaNiAl2", "space_group": "Cmcm", "share_of_atoms": 0.444, "formation_energy_eV_per_atom": -0.611, "structure_is_by_analogy": true}, {"formula": "LaAl2", "space_group": "Fd-3m", "share_of_atoms": 0.333, "formation_energy_eV_per_atom": -0.541, "structure_is_from": "the Materials Project"}, {"formula": "LaAl", "space_group": "Cmcm", "share_of_atoms": 0.222, "formation_energy_eV_per_atom": -0.466, "structure_is_from": "the Materials Project"}], "energy_above_that_mixture_meV_per_atom": 95}, "structure": {"cell": {"a": 7.246, "c": 4.539}, "sites": [["La", "3f", 0.3978, 0, 0], ["Ni", "1a", 0, 0, 0], ["Al", "2d", "1/3", "2/3", 0.5], ["Al", "3g", 0.7759, 0, 0.5]], "relaxed_in": "r²SCAN", "before_relaxation": {"source": "a guess, made by putting other elements into a known structure and scaling its cell", "space_group": "P-62m", "cell": {"a": 7.263, "c": 4.466}, "sites": [["La", "3f", 0.4069, 0, 0], ["Ni", "1a", 0, 0, 0], ["Al", "2d", "1/3", "2/3", 0.5], ["Al", "3g", 0.7635, 0, 0.5]]}}, "notes_on_the_results": {"notes": ["No lower state came from starting with parallel spins."]}, "run_times": {"relaxation_and_ground_state": ["The learned potential PET-OMat, first guess at the structure, which DFT may not use (9 atoms): 10 s on 4 vCPUs (AMD EPYC).", "r²SCAN single point, 5 runs (9 atoms): from 11 s (200 k-points, light settings) to 19 s (539 k-points) on 4 vCPUs (AMD EPYC), summing to 77 s.", "r²SCAN relaxation (9 atoms, 216 k-points, 6 steps): 26 s on 4 vCPUs (AMD EPYC).", "r²SCAN single point with band energies (9 atoms, 324 k-points, bands at 116 k-points): 8 s on 16 vCPUs (AMD EPYC).", "Together these used 9.7 vCPU-minutes."]}}